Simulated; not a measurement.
{"material": "amorphous Pr₀.₇Al₀.₃O₁.₅ on Ge₇Sn", "family": "amorphous insulators on silicon, germanium and other cubic channels", "design": {"channel": "Ge7Sn", "host": "Pr", "guest": "Al", "share": 0.3, "nitrogen": 0}, "what": "one periodic stack of amorphous Pr₀.₇Al₀.₃O₁.₅ and Ge₇Sn(001), with two interfaces", "formula": "Al15Pr35Sn12Ge76O91", "method": "A stack is periodic, with two abrupt interfaces on Ge₇Sn(001), and has no native oxide, interlayer, hydrogen or fixed charge. The insulator has just enough extra anions to take the electrons of the faces' cut bonds. The channel is an unstrained, ordered cell of eight atoms, and not a random alloy. The insulator was melted and quenched between the faces by the learned potential PET-MAD, with every mass set to 25 u, under restraints that keep the channel whole, its back bonds free of anions, the anions apart and the film unpolarised. Then r²SCAN relaxed it for up to about eight steps at one k-point, with the channel's inner planes held, and lined up the two sides by the potentials at their atoms. The insulator's edges are medians over 6 cells of the glass alone, which PET-MAD quenched and r²SCAN relaxed. They are from PBE0 with 1/ε∞ of exact exchange, in one snapshot of PET-MAD's zero-point and 300 K vibrations. The channel's edges are HSE06's at r²SCAN's lattice, with the valence edge raised as spin–orbit coupling raises r²SCAN's. The code is our DFT code, but for the channel's lattice and spin–orbit shift and the glass's ε∞, which are VASP's.", "check_against_measurements": {"summary": "This method failed its check, against internal photoemission from one group on 12 channels and photoemission from seven groups on silicon. Between channels, a change in the insulator's conduction edge over the channel's valence edge was 0.68 eV off (root mean square), where 0.5 was allowed and predicting no change gives 0.70. A change of insulator was 0.69 eV off for electrons, against 0.64, and 0.87 for holes, against 0.92. Without silica, both were about twice as far off as predicting no change. Against internal photoemission, the conduction edges of insulators other than silica lay 0.5 eV too low on silicon, on average, and 0.5 eV too high on germanium. Barriers for holes were 0.7 eV too high on average, and Al₂O₃'s and HfO₂'s on silicon 0.9 to 2.3 eV too high. Nine of the alloy channels weren't compared, SiGe among them. The channel's gap, which the barrier for electrons subtracts, is unchecked, as are the density, the permittivity and the bonds.", "properties": {}}, "known_limit": "Where our DFT code holds a lanthanide's 4f shell in the core, it uses pslibrary's PAW files with an added f projector. That projector was set by agreement with VASP, so a repeat in VASP isn't wholly independent.", "caveats": ["The potential feels no long-range field, and it sets where the ions near the interface end up, and so the interface's dipole. Melting eight pairs again in r²SCAN moved their mean barriers by up to 0.7 eV, and the standard errors leave that out.", "A stack has a gap if r²SCAN gives it over 0.3 eV at its one k-point. The others are averaged in, and the mean is unsound if they are the majority.", "The learned potential treated Pr as La. DFT has Pr with its 4f shell in the core, so the edges leave out any 4f levels.", "By our own rule, a cell is partly crystallised if its cations' strongest Bragg peak is over half a perfect crystal's. Glassy ones have 0.15 to 0.4 of it, and some lie between.", "The hybrid's gaps of these glasses can miss those of real films by about 2 eV either way. Silica's is 9.9 eV against a measured 8.9 (Afanas'ev and Stesmans, 2000)."], "caution": "Some of these results are doubtful; see the notes after them.", "this_stack": {"electron_barrier_ev": 3.406, "hole_barrier_ev": 1.921, "r2scan_gap_at_one_k_point_ev": 0.158}, "mean_of_all_stacks": {"electron_barrier_ev": 3.337, "hole_barrier_ev": 1.992, "percent_with_a_gap": 80.0}, "partly_crystallised": false, "strongest_bragg_peak_of_the_cations": 0.294, "mean_atom_of_the_channel_faces": {"bonds_to_insulator_anions": 2.0, "bonds_to_insulator_cations": 0.0, "bonds_along_the_face": 0.125, "share_with_under_four_bonds": 0.062}, "largest_force_left_ev_angstrom": 0.221, "quench_ps": 13.8, "structure_from_learned_potential": {"lattice_angstrom": [[11.592, 0.0, 0.0], [0.0, 11.592, 0.0], [0.0, 0.0, 33.656]], "sites_fractional": [["Ge", 0.0374, 0.01, 0.4361], ["Ge", 0.2271, 0.2265, 0.4291], ["Ge", 0.0204, 0.4877, 0.4466], ["Ge", 0.2423, 0.771, 0.4308], ["Ge", 0.4598, 0.9573, 0.4399], ["Ge", 0.7865, 0.2991, 0.4332], ["Ge", 0.5392, 0.531, 0.4353], ["Ge", 0.7572, 0.7148, 0.4303], ["Ge", 0.1139, 0.3707, 0.39], ["Sn", 0.3821, 0.1142, 0.3871], ["Ge", 0.1291, 0.8854, 0.384], ["Sn", 0.3722, 0.6226, 0.3924], ["Ge", 0.6362, 0.3884, 0.3876], ["Sn", 0.8757, 0.1208, 0.3951], ["Ge", 0.6223, 0.8621, 0.3964], ["Sn", 0.9046, 0.6021, 0.3868], ["Ge", 0.9984, 0.2471, 0.3454], ["Ge", 0.25, 0.0005, 0.3411], ["Ge", 0.0058, 0.757, 0.344], ["Ge", 0.2433, 0.4908, 0.3469], ["Ge", 0.5102, 0.2576, 0.3457], ["Ge", 0.7399, 0.992, 0.3494], ["Ge", 0.5018, 0.7524, 0.3467], ["Ge", 0.7523, 0.5017, 0.3421], ["Ge", 0.125, 0.125, 0.3028], ["Ge", 0.375, 0.375, 0.3028], ["Ge", 0.125, 0.625, 0.3028], ["Ge", 0.375, 0.875, 0.3028], ["Ge", 0.625, 0.125, 0.3028], ["Ge", 0.875, 0.375, 0.3028], ["Ge", 0.625, 0.625, 0.3028], ["Ge", 0.875, 0.875, 0.3028], ["Ge", 0.0041, 0.9959, 0.2612], ["Ge", 0.2459, 0.2541, 0.2612], ["Ge", 0.0041, 0.4959, 0.2612], ["Ge", 0.2459, 0.7541, 0.2612], ["Ge", 0.5041, 0.9959, 0.2612], ["Ge", 0.7459, 0.2541, 0.2612], ["Ge", 0.5041, 0.4959, 0.2612], ["Ge", 0.7459, 0.7541, 0.2612], ["Ge", 0.125, 0.375, 0.2167], ["Sn", 0.375, 0.125, 0.2167], ["Ge", 0.125, 0.875, 0.2167], ["Sn", 0.375, 0.625, 0.2167], ["Ge", 0.625, 0.375, 0.2167], ["Sn", 0.875, 0.125, 0.2167], ["Ge", 0.625, 0.875, 0.2167], ["Sn", 0.875, 0.625, 0.2167], ["Ge", 0.0041, 0.2541, 0.1722], ["Ge", 0.2459, 0.9959, 0.1722], ["Ge", 0.0041, 0.7541, 0.1722], ["Ge", 0.2459, 0.4959, 0.1722], ["Ge", 0.5041, 0.2541, 0.1722], ["Ge", 0.7459, 0.9959, 0.1722], ["Ge", 0.5041, 0.7541, 0.1722], ["Ge", 0.7459, 0.4959, 0.1722], ["Ge", 0.125, 0.125, 0.1306], ["Ge", 0.375, 0.375, 0.1306], ["Ge", 0.125, 0.625, 0.1306], ["Ge", 0.375, 0.875, 0.1306], ["Ge", 0.625, 0.125, 0.1306], ["Ge", 0.875, 0.375, 0.1306], ["Ge", 0.625, 0.625, 0.1306], ["Ge", 0.875, 0.875, 0.1306], ["Ge", 0.0013, 0.9975, 0.0874], ["Ge", 0.2483, 0.2557, 0.0879], ["Ge", 0.9919, 0.5109, 0.0899], ["Ge", 0.2526, 0.7464, 0.0906], ["Ge", 0.4989, 0.0028, 0.0874], ["Ge", 0.7443, 0.2543, 0.0876], ["Ge", 0.5078, 0.4913, 0.0852], ["Ge", 0.7484, 0.7538, 0.0871], ["Ge", 0.1238, 0.3937, 0.0506], ["Sn", 0.3577, 0.1146, 0.0391], ["Ge", 0.1191, 0.8553, 0.0492], ["Sn", 0.3774, 0.625, 0.0407], ["Ge", 0.6257, 0.3652, 0.0381], ["Sn", 0.8745, 0.1307, 0.0412], ["Ge", 0.628, 0.8823, 0.0446], ["Sn", 0.8897, 0.6492, 0.0382], ["Ge", 0.9882, 0.3011, 0.0061], ["Ge", 0.2458, 0.9331, 0.9968], ["Ge", 0.1013, 0.7077, 0.9911], ["Ge", 0.2122, 0.521, 0.9998], ["Ge", 0.5172, 0.2163, 0.9916], ["Ge", 0.7295, 0.0123, 0.9957], ["Ge", 0.4861, 0.7911, 0.9999], ["Ge", 0.7643, 0.4907, 0.998], ["O", 0.6571, 0.6164, 0.4543], ["Pr", 0.003, 0.0739, 0.6621], ["Pr", 0.9932, 0.4756, 0.6442], ["Pr", 0.0698, 0.331, 0.8445], ["O", 0.8206, 0.7455, 0.9018], ["O", 0.091, 0.1505, 0.8045], ["O", 0.0626, 0.2515, 0.9641], ["O", 0.0668, 0.398, 0.7031], ["Pr", 0.6308, 0.0804, 0.829], ["Pr", 0.7922, 0.4229, 0.5279], ["O", 0.828, 0.5784, 0.575], ["O", 0.0971, 0.2149, 0.534], ["O", 0.2419, 0.7564, 0.7875], ["O", 0.6185, 0.4546, 0.5537], ["O", 0.6745, 0.2763, 0.8474], ["Al", 0.3939, 0.5551, 0.6643], ["O", 0.7005, 0.483, 0.7483], ["O", 0.339, 0.8187, 0.6161], ["O", 0.9103, 0.816, 0.6004], ["O", 0.3362, 0.1989, 0.7799], ["O", 0.4307, 0.4793, 0.6201], ["O", 0.0026, 0.7647, 0.8246], ["O", 0.871, 0.2516, 0.645], ["O", 0.0354, 0.8592, 0.7479], ["Pr", 0.4362, 0.0406, 0.7364], ["O", 0.3821, 0.1886, 0.6043], ["Pr", 0.5369, 0.3377, 0.7428], ["O", 0.2377, 0.9895, 0.745], ["O", 0.519, 0.7532, 0.9505], ["Al", 0.1527, 0.7717, 0.8297], ["O", 0.3976, 0.4658, 0.7078], ["O", 0.4808, 0.1248, 0.8688], ["Al", 0.8063, 0.8964, 0.9042], ["O", 0.7748, 0.9621, 0.7872], ["Pr", 0.5817, 0.1932, 0.5843], ["O", 0.1181, 0.9409, 0.6284], ["Al", 0.3206, 0.3314, 0.806], ["O", 0.8877, 0.3977, 0.9807], ["O", 0.4763, 0.2641, 0.533], ["O", 0.6749, 0.9473, 0.8842], ["O", 0.2393, 0.4806, 0.9504], ["O", 0.6807, 0.7324, 0.8218], ["O", 0.8534, 0.7557, 0.4682], ["O", 0.7802, 0.2549, 0.5634], ["O", 0.4843, 0.46, 0.4765], ["O", 0.2122, 0.7455, 0.7087], ["Pr", 0.3394, 0.644, 0.9161], ["Pr", 0.1946, 0.543, 0.7338], ["O", 0.6259, 0.3279, 0.6326], ["O", 0.993, 0.3583, 0.5878], ["O", 0.8843, 0.3807, 0.8073], ["Pr", 0.921, 0.5611, 0.9179], ["O", 0.9439, 0.1469, 0.7314], ["O", 0.23, 0.7913, 0.9688], ["O", 0.4638, 0.7841, 0.8744], ["O", 0.5075, 0.9768, 0.5847], ["Al", 0.7937, 0.3676, 0.8506], ["Pr", 0.8764, 0.3827, 0.7395], ["Al", 0.9002, 0.2364, 0.5933], ["O", 0.1946, 0.3886, 0.7838], ["O", 0.4681, 0.9659, 0.6749], ["O", 0.0976, 0.1626, 0.8914], ["O", 0.8036, 0.4698, 0.6678], ["Pr", 0.1174, 0.8932, 0.9088], ["Pr", 0.0505, 0.9688, 0.5601], ["O", 0.0145, 0.9329, 0.4814], ["Pr", 0.4583, 0.7715, 0.8084], ["Pr", 0.6674, 0.645, 0.7129], ["Al", 0.8578, 0.8095, 0.6503], ["Al", 0.7171, 0.8212, 0.7812], ["Al", 0.1024, 0.3586, 0.5503], ["O", 0.2472, 0.3742, 0.5659], ["O", 0.4511, 0.2581, 0.9468], ["O", 0.2678, 0.6529, 0.5422], ["Al", 0.1238, 0.6136, 0.5431], ["O", 0.0621, 0.6205, 0.5936], ["O", 0.0268, 0.7202, 0.9459], ["O", 0.1458, 0.1093, 0.4509], ["O", 0.6023, 0.1368, 0.762], ["O", 0.7269, 0.7321, 0.651], ["O", 0.4513, 0.9614, 0.8063], ["Al", 0.9609, 0.7345, 0.7309], ["O", 0.8387, 0.9467, 0.6727], ["O", 0.2965, 0.0094, 0.9039], ["O", 0.2454, 0.9855, 0.557], ["O", 0.9268, 0.9738, 0.884], ["O", 0.3035, 0.2731, 0.4706], ["O", 0.7654, 0.512, 0.8654], ["Al", 0.93, 0.6869, 0.5752], ["Pr", 0.6405, 0.5521, 0.6106], ["Pr", 0.639, 0.6628, 0.8921], ["O", 0.1543, 0.9251, 0.8389], ["O", 0.1842, 0.1625, 0.6692], ["O", 0.8933, 0.3055, 0.8845], ["Pr", 0.3932, 0.8312, 0.5485], ["O", 0.3488, 0.8561, 0.459], ["O", 0.508, 0.6528, 0.6688], ["Pr", 0.7611, 0.0712, 0.7236], ["O", 0.1258, 0.7246, 0.4605], ["O", 0.4205, 0.2185, 0.7005], ["O", 0.2877, 0.2952, 0.8568], ["O", 0.2366, 0.5552, 0.6614], ["Pr", 0.3163, 0.0177, 0.6315], ["O", 0.8198, 0.7445, 0.752], ["O", 0.7255, 0.2687, 0.7094], ["O", 0.1555, 0.0182, 0.9662], ["O", 0.0137, 0.7293, 0.5311], ["O", 0.4039, 0.925, 0.9872], ["O", 0.9583, 0.0989, 0.5948], ["O", 0.7093, 0.2766, 0.4773], ["Pr", 0.2915, 0.0739, 0.8355], ["Pr", 0.8828, 0.6131, 0.8151], ["Pr", 0.9264, 0.1528, 0.9224], ["O", 0.2091, 0.7252, 0.875], ["Pr", 0.3239, 0.3148, 0.6519], ["O", 0.8084, 0.9655, 0.9535], ["Al", 0.1885, 0.8463, 0.7462], ["O", 0.9976, 0.5958, 0.7506], ["O", 0.0685, 0.4851, 0.5225], ["O", 0.7258, 0.5406, 0.951], ["Pr", 0.1717, 0.7453, 0.6419], ["Pr", 0.4974, 0.3388, 0.8762], ["O", 0.8873, 0.4003, 0.4554], ["O", 0.6189, 0.1037, 0.9726], ["Pr", 0.2862, 0.1773, 0.5364], ["O", 0.4552, 0.3958, 0.8058], ["Al", 0.7471, 0.326, 0.6618], ["Pr", 0.4092, 0.4928, 0.5498], ["Pr", 0.489, 0.958, 0.9138], ["Pr", 0.5496, 0.8346, 0.6326], ["Pr", 0.9814, 0.976, 0.807], ["Al", 0.9966, 0.7797, 0.4815], ["O", 0.4876, 0.0409, 0.4816], ["O", 0.5911, 0.8099, 0.7516], ["O", 0.9604, 0.7235, 0.6779], ["O", 0.0139, 0.5226, 0.8616], ["Pr", 0.2406, 0.1925, 0.9355], ["O", 0.4782, 0.5334, 0.8903], ["Pr", 0.1574, 0.1988, 0.7418], ["Pr", 0.5101, 0.2526, 0.4699], ["O", 0.5222, 0.6946, 0.5754]]}, "structure_after_r2scan": {"lattice_angstrom": [[11.592, 0.0, 0.0], [0.0, 11.592, 0.0], [0.0, 0.0, 33.656]], "sites_fractional": [["Ge", 0.0315, 0.0109, 0.437], ["Ge", 0.2128, 0.234, 0.43], ["Ge", 0.0242, 0.4828, 0.4621], ["Ge", 0.2372, 0.772, 0.4312], ["Ge", 0.4493, 0.9639, 0.4404], ["Ge", 0.7858, 0.3085, 0.4359], ["Ge", 0.5365, 0.5296, 0.4353], ["Ge", 0.7591, 0.7057, 0.4308], ["Ge", 0.1011, 0.3855, 0.3868], ["Sn", 0.3731, 0.123, 0.3858], ["Ge", 0.1222, 0.8841, 0.3849], ["Sn", 0.3709, 0.6252, 0.3932], ["Ge", 0.6408, 0.3937, 0.388], ["Sn", 0.8734, 0.1284, 0.3971], ["Ge", 0.6211, 0.8633, 0.3946], ["Sn", 0.9167, 0.5877, 0.3875], ["Ge", 0.9985, 0.2472, 0.3447], ["Ge", 0.2455, 0.9974, 0.3416], ["Ge", 0.0031, 0.7531, 0.3441], ["Ge", 0.2453, 0.4926, 0.3459], ["Ge", 0.5131, 0.2599, 0.3461], ["Ge", 0.7419, 0.9953, 0.3493], ["Ge", 0.5006, 0.7521, 0.3461], ["Ge", 0.7551, 0.5053, 0.3418], ["Ge", 0.125, 0.125, 0.3028], ["Ge", 0.375, 0.375, 0.3028], ["Ge", 0.125, 0.625, 0.3028], ["Ge", 0.375, 0.875, 0.3028], ["Ge", 0.625, 0.125, 0.3028], ["Ge", 0.875, 0.375, 0.3028], ["Ge", 0.625, 0.625, 0.3028], ["Ge", 0.875, 0.875, 0.3028], ["Ge", 0.0041, 0.9959, 0.2612], ["Ge", 0.2459, 0.2541, 0.2612], ["Ge", 0.0041, 0.4959, 0.2612], ["Ge", 0.2459, 0.7541, 0.2612], ["Ge", 0.5041, 0.9959, 0.2612], ["Ge", 0.7459, 0.2541, 0.2612], ["Ge", 0.5041, 0.4959, 0.2612], ["Ge", 0.7459, 0.7541, 0.2612], ["Ge", 0.125, 0.375, 0.2167], ["Sn", 0.375, 0.125, 0.2167], ["Ge", 0.125, 0.875, 0.2167], ["Sn", 0.375, 0.625, 0.2167], ["Ge", 0.625, 0.375, 0.2167], ["Sn", 0.875, 0.125, 0.2167], ["Ge", 0.625, 0.875, 0.2167], ["Sn", 0.875, 0.625, 0.2167], ["Ge", 0.0041, 0.2541, 0.1722], ["Ge", 0.2459, 0.9959, 0.1722], ["Ge", 0.0041, 0.7541, 0.1722], ["Ge", 0.2459, 0.4959, 0.1722], ["Ge", 0.5041, 0.2541, 0.1722], ["Ge", 0.7459, 0.9959, 0.1722], ["Ge", 0.5041, 0.7541, 0.1722], ["Ge", 0.7459, 0.4959, 0.1722], ["Ge", 0.125, 0.125, 0.1306], ["Ge", 0.375, 0.375, 0.1306], ["Ge", 0.125, 0.625, 0.1306], ["Ge", 0.375, 0.875, 0.1306], ["Ge", 0.625, 0.125, 0.1306], ["Ge", 0.875, 0.375, 0.1306], ["Ge", 0.625, 0.625, 0.1306], ["Ge", 0.875, 0.875, 0.1306], ["Ge", 0.002, 0.9977, 0.0875], ["Ge", 0.245, 0.2555, 0.0886], ["Ge", 0.9906, 0.509, 0.0902], ["Ge", 0.2544, 0.7455, 0.0915], ["Ge", 0.5008, 0.0014, 0.0881], ["Ge", 0.7459, 0.2517, 0.0877], ["Ge", 0.5071, 0.4917, 0.0859], ["Ge", 0.7489, 0.7523, 0.0871], ["Ge", 0.1209, 0.3902, 0.0511], ["Sn", 0.3667, 0.123, 0.0415], ["Ge", 0.1256, 0.8592, 0.0512], ["Sn", 0.3787, 0.6249, 0.0413], ["Ge", 0.6244, 0.3635, 0.0398], ["Sn", 0.8772, 0.131, 0.0402], ["Ge", 0.6281, 0.8816, 0.0453], ["Sn", 0.8815, 0.639, 0.0379], ["Ge", 0.9927, 0.2986, 0.0042], ["Ge", 0.2465, 0.9211, 0.9966], ["Ge", 0.0908, 0.7111, 0.9955], ["Ge", 0.2057, 0.5263, 0.004], ["Ge", 0.5137, 0.2176, 0.9904], ["Ge", 0.7251, 0.0153, 0.9972], ["Ge", 0.4875, 0.7887, 0.0013], ["Ge", 0.7635, 0.4818, 0.9971], ["O", 0.6569, 0.6125, 0.455], ["Pr", 0.9858, 0.0917, 0.6597], ["Pr", 0.9434, 0.47, 0.6374], ["Pr", 0.053, 0.3108, 0.8432], ["O", 0.8062, 0.739, 0.9068], ["O", 0.0719, 0.1247, 0.8068], ["O", 0.0641, 0.2476, 0.9622], ["O", 0.03, 0.4125, 0.6949], ["Pr", 0.6145, 0.0751, 0.8302], ["Pr", 0.766, 0.4167, 0.5311], ["O", 0.8144, 0.5778, 0.5779], ["O", 0.0733, 0.2202, 0.525], ["O", 0.2333, 0.7403, 0.7921], ["O", 0.5964, 0.4628, 0.5547], ["O", 0.6538, 0.2741, 0.8435], ["Al", 0.3834, 0.5486, 0.6656], ["O", 0.6893, 0.4761, 0.7489], ["O", 0.3116, 0.8102, 0.6176], ["O", 0.8989, 0.8134, 0.6018], ["O", 0.3247, 0.1799, 0.7828], ["O", 0.4211, 0.4746, 0.621], ["O", 0.9906, 0.7438, 0.831], ["O", 0.8499, 0.2649, 0.6406], ["O", 0.0204, 0.8481, 0.755], ["Pr", 0.4272, 0.032, 0.7396], ["O", 0.3515, 0.1834, 0.603], ["Pr", 0.5318, 0.3293, 0.7457], ["O", 0.2306, 0.9708, 0.751], ["O", 0.515, 0.7499, 0.9521], ["Al", 0.1413, 0.7512, 0.8343], ["O", 0.3904, 0.4544, 0.7078], ["O", 0.4644, 0.1192, 0.8731], ["Al", 0.7961, 0.8892, 0.9069], ["O", 0.7621, 0.9523, 0.7909], ["Pr", 0.551, 0.1706, 0.5845], ["O", 0.093, 0.9392, 0.6312], ["Al", 0.3015, 0.3164, 0.8045], ["O", 0.8915, 0.3974, 0.9806], ["O", 0.4502, 0.2693, 0.535], ["O", 0.6704, 0.9457, 0.8849], ["O", 0.2279, 0.4925, 0.9545], ["O", 0.6734, 0.7183, 0.8236], ["O", 0.8523, 0.7515, 0.4686], ["O", 0.7418, 0.2408, 0.5622], ["O", 0.4742, 0.4628, 0.476], ["O", 0.1795, 0.73, 0.7134], ["Pr", 0.3389, 0.6406, 0.9194], ["Pr", 0.1685, 0.5238, 0.729], ["O", 0.5892, 0.2913, 0.6361], ["O", 0.9471, 0.3591, 0.5764], ["O", 0.8726, 0.3712, 0.806], ["Pr", 0.9162, 0.5687, 0.9174], ["O", 0.937, 0.1567, 0.7285], ["O", 0.227, 0.7828, 0.9708], ["O", 0.4584, 0.769, 0.8762], ["O", 0.4844, 0.9723, 0.5874], ["Al", 0.7807, 0.3543, 0.8491], ["Pr", 0.8664, 0.3728, 0.7373], ["Al", 0.8674, 0.2314, 0.5891], ["O", 0.1735, 0.3623, 0.78], ["O", 0.431, 0.9568, 0.6774], ["O", 0.0943, 0.141, 0.8907], ["O", 0.7551, 0.4679, 0.6637], ["Pr", 0.1138, 0.8839, 0.9108], ["Pr", 0.0303, 0.9556, 0.5641], ["O", 0.0089, 0.9342, 0.4825], ["Pr", 0.4444, 0.7645, 0.8086], ["Pr", 0.6576, 0.6389, 0.7137], ["Al", 0.8424, 0.8154, 0.652], ["Al", 0.7055, 0.8107, 0.7835], ["Al", 0.073, 0.3545, 0.5462], ["O", 0.2131, 0.377, 0.5631], ["O", 0.4415, 0.26, 0.9478], ["O", 0.2567, 0.6455, 0.5409], ["Al", 0.1132, 0.6134, 0.5446], ["O", 0.0467, 0.6137, 0.5932], ["O", 0.0159, 0.727, 0.9509], ["O", 0.145, 0.1068, 0.4493], ["O", 0.5944, 0.128, 0.7636], ["O", 0.7088, 0.7423, 0.652], ["O", 0.443, 0.9549, 0.8108], ["Al", 0.9493, 0.7269, 0.7332], ["O", 0.8303, 0.9548, 0.6738], ["O", 0.2902, 0.9921, 0.9066], ["O", 0.2241, 0.9842, 0.5579], ["O", 0.9229, 0.9575, 0.888], ["O", 0.29, 0.2776, 0.4713], ["O", 0.7575, 0.498, 0.8663], ["Al", 0.9158, 0.6862, 0.5757], ["Pr", 0.6207, 0.5645, 0.6114], ["Pr", 0.631, 0.6477, 0.8904], ["O", 0.1462, 0.9047, 0.8421], ["O", 0.1735, 0.1591, 0.6721], ["O", 0.8741, 0.2712, 0.8796], ["Pr", 0.3702, 0.8256, 0.5518], ["O", 0.3418, 0.8609, 0.459], ["O", 0.496, 0.6475, 0.6705], ["Pr", 0.7605, 0.0658, 0.7283], ["O", 0.1217, 0.7245, 0.4619], ["O", 0.4116, 0.2074, 0.7063], ["O", 0.2696, 0.2835, 0.856], ["O", 0.2308, 0.556, 0.6622], ["Pr", 0.2888, 0.0125, 0.6321], ["O", 0.8065, 0.7361, 0.7535], ["O", 0.7152, 0.2591, 0.7092], ["O", 0.1591, 0.0168, 0.97], ["O", 0.0048, 0.7303, 0.5323], ["O", 0.4022, 0.9225, 0.9892], ["O", 0.9415, 0.1037, 0.5921], ["O", 0.6954, 0.2864, 0.4765], ["Pr", 0.2753, 0.0599, 0.8371], ["Pr", 0.8693, 0.5943, 0.8138], ["Pr", 0.9251, 0.139, 0.9231], ["O", 0.1956, 0.7104, 0.8807], ["Pr", 0.33, 0.3032, 0.6566], ["O", 0.801, 0.9663, 0.9551], ["Al", 0.1732, 0.8306, 0.7519], ["O", 0.9809, 0.5861, 0.7523], ["O", 0.0478, 0.491, 0.5177], ["O", 0.7245, 0.5317, 0.9509], ["Pr", 0.1466, 0.7374, 0.6462], ["Pr", 0.4797, 0.3312, 0.8728], ["O", 0.887, 0.4005, 0.4639], ["O", 0.6129, 0.1042, 0.9743], ["Pr", 0.2609, 0.178, 0.5372], ["O", 0.4331, 0.3866, 0.8053], ["Al", 0.7154, 0.3162, 0.661], ["Pr", 0.3916, 0.4817, 0.5522], ["Pr", 0.4828, 0.9432, 0.9126], ["Pr", 0.5224, 0.8312, 0.6369], ["Pr", 0.9655, 0.9536, 0.8147], ["Al", 0.9938, 0.7822, 0.4823], ["O", 0.4795, 0.0473, 0.4815], ["O", 0.5776, 0.7997, 0.7545], ["O", 0.94, 0.7242, 0.6799], ["O", 0.002, 0.5012, 0.8631], ["Pr", 0.2407, 0.178, 0.9328], ["O", 0.4719, 0.5191, 0.8955], ["Pr", 0.1477, 0.1672, 0.7447], ["Pr", 0.4969, 0.2581, 0.4733], ["O", 0.5056, 0.7024, 0.5789]]}, "definitions": "The barrier for holes is the channel's valence edge less the insulator's, and that for electrons is the insulator's conduction edge less the channel's. By our own rule, the glass's valence edge passes over one filled level for every 20 anions, which in oxides usually puts it 0.2 to 0.7 eV under the highest, and with nitrogen can put it further. Its conduction edge passes over up to as many empty levels that are spread over fewer than ten atoms.", "notes_on_the_results": {"caveats": ["The channel has next to no gap in this calculation, and any that the real one has would lower the barrier for electrons."]}, "run_times": ["r²SCAN and HSE06 on the channel's crystal in our DFT code (8 atoms): 55 s on 16 vCPUs (Intel Xeon).", "melt, quench and vibrations of the glass with PET-MAD, 6 runs (100 atoms): 1,704 to 2,248 s each on 4 vCPUs (AMD EPYC).", "r²SCAN relaxation of the glass in our DFT code, 6 runs (100 atoms): 174 to 504 s each on 16 vCPUs (AMD EPYC).", "levels of the glass in our DFT code, once with HSE06 and twice with dielectric-dependent PBE0, 6 runs (100 atoms): 369 to 970 s each on 16 vCPUs (AMD EPYC, Intel Xeon).", "melt and quench of the insulator on the channel with PET-MAD, 10 runs (229 atoms): 411 to 1,813 s each on 16 vCPUs (AMD EPYC, Intel Xeon).", "r²SCAN relaxation of the stack in our DFT code, 10 runs (229 atoms): 398 to 864 s each on 16 vCPUs (AMD EPYC, Intel Xeon)."]}